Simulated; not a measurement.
{"fragment": "Ru(Me-amd)(CO)", "formula": "RuC5H9N2O", "abbreviations": {"Me-amd": "N,N'-dimethylacetamidinate, C4H9N2"}, "face": "RuAl(110)", "about": "Part of a network of reactions for the thermal atomic layer deposition of RuAl on itself. The slab was cut from the crystal at rev-vdW-DF2's lattice (a = 2.993 Å), and is 6.3 Å thick, with its lowest 50% of atoms held and Al and Ru outermost. In rev-vdW-DF2 its surface energy is 42% above that of the lowest face that was tried, (100), at chemical potentials midway between those of the film's equilibria with its two neighbouring solids. In rev-vdW-DF2's tests of this slab with Cl, CO and an adatom, a finer k-mesh than the energies' moved an energy of adsorption by up to 0.007 eV (0.4%), a wider cell (where the site was the same) by 0.01 eV (0.6%), and more held layers by 0.05 eV (2.7%), where the percentages are of those energies' mean size. The clean slab has no moment in rev-vdW-DF2, but r²SCAN+rVV10 has a magnetic state that is 1 meV an atom lower, which isn't used.", "method": "Plane-wave PAW DFT. rev-vdW-DF2 made the structures and vibrations, from starts that learned potentials proposed, and r²SCAN+rVV10, optB88-vdW and RPBE are single points on those structures. optB88-vdW is close kin to rev-vdW-DF2, so their agreement shows little, and RPBE has no dispersion, so it binds large fragments too weakly. A star marks what is adsorbed. Each fragment is alone in its cell on a clean face, where a film that grows is crowded and rough. Energies are electronic, with no zero-point energy unless they say so. The slab is Al32Ru32, with its lowest 32 atoms held, in a cell of 1.01 nm² by 25 Å, with a dipole correction. Its k-mesh is 2×2 shifted for structures and 3×3 for energies, which are extrapolated from a Gaussian smearing of 0.2 eV. Each energy had a search for lower electronic states. rev-vdW-DF2's also tested for a magnet, and the other methods have spin only where it found one. Free molecules and solids were relaxed in rev-vdW-DF2 too, in cells and meshes of their own, and each method has one cutoff for them and the slab. Atoms count as bonded within 1.22 times the sum of their covalent radii plus 0.1 Å, and hollows of different stacking aren't told apart. Wavenumbers are with the slab held still, so by the reduced mass the stretch of a bond to one of its atoms is too low, by up to about half where that atom is much the lighter.", "search": "The learned potential PET-MAD relaxed 112 starts, which were made by docking it at random sites. It then tried 96 changes to the lowest. Another learned potential relaxed 144 more starts. DFT relaxed 6 of the proposed structures. Its state came from none of those searches' starts, but from a second search or a saddle's descent.", "known_errors": ["Against 9 binding energies of H, O and small molecules on Ru, Rh and Ir, derived from measurements, the mean absolute error was 0.33 eV (29% of the mean size) in rev-vdW-DF2, 0.49 (43%) in r²SCAN+rVV10, 0.33 (29%) in optB88-vdW and 0.29 (25%) in RPBE. In rev-vdW-DF2, all of them were too strong. RPBE's error is mostly that of NH₃ and two alkanes, which it binds too weakly or not at all. In rev-vdW-DF2, 7 differences between them of over 0.2 eV (0.61 on average) were 25% off, and 100% had the right sign. So rev-vdW-DF2 missed our pass mark (0.2 eV and 25%, with differences under 50% off and 85% right in sign). Trends between faces are barely tested. No measured case had a halogen, a precursor or a large ligand, or was on Mo or a compound.", "In all 26 whole reactions that were checked against tabulated enthalpies (of metal halides, carbonyls and RuO₄), all four methods put the way from the gaseous precursor to the film too far uphill, by a mean 1.6 to 1.9 eV a molecule (47% to 57% of the mean size). Their spread doesn't show this error, and how it's shared among the steps is unknown.", "A random 75 early fragments were searched again, about three times as hard and from another seed. In rev-vdW-DF2 that found a state over 0.1 eV lower (3% of a mean formation energy) in 6 of them, by at most 0.8 eV. The larger ones among them had had about 50 to 65 starts on PET-MAD, where later ones have 112."], "formation_energy_eV": {"reaction": "Ru(solid) + 5 CH4(g) + 2 NH3(g) + H2O(g) → Ru(Me-amd)(CO)* + 9.5 H2(g)", "rev-vdW-DF2": 4.79, "r²SCAN+rVV10": 5.36, "optB88-vdW": 4.63, "RPBE": 7.41, "range": "2.78 eV, 50% of their mean size (0.73 eV without RPBE)", "signs": "agree"}, "in_rev-vdW-DF2": {"bonded": "Ru to 2 Al and 2 Ru; N to 1 Ru (×2); C to 1 Al and 2 Ru; O to 1 Ru", "bonds_to_the_slab_Å": {"Ru1–Al(s)": [2.46, 2.46], "Ru1–Ru(s)": [2.69, 2.8], "N6–Ru(s)": [2.08], "N12–Ru(s)": [2.09], "C17–Ru(s)": [2.03, 2.4], "C17–Al(s)": [2.4], "O18–Ru(s)": [2.25]}, "own_bonds_Å": {"C2–N6": 1.47, "Ru1–C7": 2.38, "N6–C7": 1.35, "C7–C8": 1.52, "Ru1–N12": 2.09, "C7–N12": 1.41, "N12–C13": 1.48, "Ru1–C17": 1.97, "C17–O18": 1.25}, "bader_charge_e": -1.61, "bader_charges_e": {"Ru1": -0.36, "C2": 0.31, "N6": -1.03, "C7": 0.79, "C8": 0.01, "N12": -1.0, "C13": 0.3, "C17": 0.31, "O18": -1.1}, "work_function_eV": {"clean": 4.91, "with_it": 3.86}, "d_band_centre_of_the_bonded_atoms_when_clean_eV": -0.83, "largest_move_of_a_slab_atom_Å": 0.19, "wavenumbers_cm-1": "57 94 100 110 127 150 161 168 183 217 229 242 254 266 283 350 362 391 408 434 487 511 535 601 773 932 980 996 1058 1062 1079 1084 1120 1247 1331 1349 1385 1388 1410 1415 1421 1427 1429 1441 1453 2882 2911 2916 2951 2983 2987 2994 3021 3041", "poses_and_their_eV_above_it_on_the_structures_mesh": [["Ru to 2 Al and 2 Ru; N to 1 Ru (×2); C to 1 Al and 2 Ru; O to 1 Ru", 0.0], ["Ru to 2 Al and 2 Ru; N to 1 Ru; C to 1 Ru; N to 1 Al and 1 Ru; C to 1 Al and 2 Ru; O to 1 Ru", 0.07], ["Ru to 2 Al and 2 Ru; N to 1 Ru (×2); C to 1 Ru; C to 1 Al and 2 Ru; O to 1 Ru", 0.18], ["Ru to 2 Al and 2 Ru; N to 1 Al and 1 Ru; C to 1 Ru (×2); N to 1 Ru", 0.19], ["Ru to 2 Al and 2 Ru; N to 1 Ru (×2); C to 1 Ru; C to 1 Al and 2 Ru", 0.21], ["Ru to 2 Al and 2 Ru; N to 1 Ru (×2); C to 1 Ru; C to 1 Al and 2 Ru", 0.26]], "structure_Å": "Ru1 0.00 0.00 1.84; C2 -0.96 -4.02 2.93; H3 -1.94 -3.51 3.06; H4 -0.55 -4.26 3.93; H5 -1.14 -4.96 2.40; N6 -0.03 -3.20 2.14; C7 0.48 -2.13 2.77; C8 0.15 -1.88 4.23; H9 -0.93 -2.01 4.41; H10 0.70 -2.56 4.91; H11 0.40 -0.85 4.52; N12 1.54 -1.37 2.22; C13 2.69 -1.11 3.10; H14 3.32 -2.01 3.17; H15 2.39 -0.81 4.12; H16 3.29 -0.29 2.66; C17 -1.96 -0.01 1.62; O18 -2.88 -0.61 2.21; Al(s) -0.83 -1.22 -0.13; Al(s) 0.88 1.36 -0.02; Ru(s) -1.76 1.31 0.09; Ru(s) 1.75 -1.16 0.15; Ru(s) 0.04 -3.61 0.10; Ru(s) -3.45 -1.10 0.08"}, "run_times": ["a search for a fragment's poses with the learned potential PET-MAD (82 atoms): 584 s on 16 vCPUs (Intel Xeon).", "relaxations with a learned potential, and not DFT (82 atoms): 21 s on one shared H100.", "rev-vdW-DF2 relaxation of a slab, 7 runs (64 to 82 atoms): 22 to 190 s each on 16 vCPUs (AMD EPYC, Intel Xeon).", "rev-vdW-DF2 single point on a slab, with a search for lower electronic states, 4 runs (64 to 82 atoms): 15 to 742 s each on 16 vCPUs (AMD EPYC, Intel Xeon).", "r²SCAN+rVV10 single point on a slab, with a search for lower electronic states, 2 runs (64 to 82 atoms): 93 to 202 s each on 16 vCPUs (AMD EPYC, Intel Xeon).", "optB88-vdW single point on a slab, with a search for lower electronic states, 2 runs (64 to 82 atoms): 29 to 42 s each on 16 vCPUs (AMD EPYC).", "RPBE single point on a slab, with a search for lower electronic states, 2 runs (64 to 82 atoms): 24 to 29 s each on 16 vCPUs (AMD EPYC).", "rev-vdW-DF2 force constants of an adsorbate by finite differences in the DFT code, 3 runs (82 atoms): 411 to 628 s each on 16 vCPUs (AMD EPYC, Intel Xeon)."]}